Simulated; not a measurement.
{"formula": "Sc3Co2Cd", "space_group": "P4/mmm", "property": "altermagnetism and spin splitting", "method": {"name": "r²SCAN", "program": "dft", "known_error": "Its classing of a given order agreed with a second analysis for all 137 antiferromagnets in our tests, so it is as sure as the calculated order and structure."}, "notes": ["The remaining notes are on the crystal's structure and ground state.", "r²SCAN can give a metal moments that are too large, or that the real one lacks, and can choose the wrong order."], "structure": {"cell": {"a": 3.2, "c": 10.381}, "sites": [["Sc", "1a", 0, 0, 0], ["Sc", "2g", 0, 0, 0.296], ["Co", "2h", 0.5, 0.5, 0.1549], ["Cd", "1d", 0.5, 0.5, 0.5]], "relaxed_in": "r²SCAN", "starting_structure": "a calculated one, made by putting other elements into a structure from the Materials Project or the Crystallography Open Database and relaxing it with the learned potential PET-OMat"}, "values": {"is_altermagnet": false, "largest_spin_moment_within_a_sphere_μB": 1.33}, "ground_state": {"method": "r²SCAN", "program": "dft", "energy_above_hull_meV_per_atom": 0, "magnetic_order": "antiferromagnetic"}, "notes_on_the_results": {"notes": ["In the calculated order, spins are parallel out to 6.40 Å, and opposed in 8% of the Co–Co pairs at 7.16 Å and in 1/3 at 7.85 Å. The real crystal's pattern can be another.", "It isn't an altermagnet, since a translation takes one spin's atoms to the other's, which makes the two spins' bands the same at every k-point. None of the orders that were searched is one."]}}